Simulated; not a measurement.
{"formula": "Ca2MgPd2", "space_group": "Immm", "property": "relaxed structure and formation energy", "method": {"name": "r²SCAN", "program": "dft", "known_error": "On alloys and other crystals with few anions or none in our tests, it missed measured formation enthalpies by 0.05 eV per atom and volumes by 1.5% on average."}, "notes": ["A learned potential took the relaxation's first steps, and DFT finished it. No distortion of lower symmetry was looked for, except any that an order of spins or orbitals brings, so the crystal may be unstable against one.", "The hull is built from a list of measured and predicted phases of these elements, in the same method. Most of those were relaxed by a learned potential and then loosely by DFT, which in a few left the potential's cell as it was.", "In our tests the cohesive energies of 22 transition metals missed by 0.4 eV per atom on average, and a compound carries its elements' errors in proportion.", "The states at the Fermi level are averaged over about 0.1 eV.", "Our list of phases has no other structure of this formula, so none was compared."], "values": {"formation_energy_eV_per_atom": -0.658, "energy_above_hull_meV_per_atom": 0, "cohesive_energy_eV_per_atom": 3.47, "band_gap_eV": 0.0, "states_at_fermi_level_per_eV_per_atom": 0.41, "unenhanced_sommerfeld_coefficient_mJ_per_K2_per_mol_of_atoms": 0.97, "density_g_per_cm3": 4.65, "volume_Å3_per_atom": 22.64, "magnetic_order": "none", "dimensions_of_bonding": 3, "is_polar": false, "nearest_neighbours_Å": {"Mg–Pd": 2.66, "Ca–Pd": 3.1}, "neighbours": {"Ca": "6 Pd (2 at 3.10 and 4 at 3.12 Å), 4 Mg (2 at 3.43 and 2 at 3.45 Å) and 5 Ca (1 at 3.55 and 4 at 3.77 Å)", "Mg": "4 Pd at 2.66 Å and 8 Ca (4 at 3.43 and 4 at 3.45 Å) [distorted icosahedron]", "Pd": "2 Mg at 2.66 Å, 2 Pd at 2.77 and 3.14 Å and 6 Ca (2 at 3.10 and 4 at 3.12 Å)"}, "lowest_mixture_of_other_formulas": [{"formula": "Ca3MgPd3", "space_group": "Cmcm", "share_of_atoms": 0.7, "formation_energy_eV_per_atom": -0.665, "structure_is_from": "Alexandria"}, {"formula": "CaMgPd", "space_group": "Pnma", "share_of_atoms": 0.3, "formation_energy_eV_per_atom": -0.6, "structure_is_from": "the Materials Project"}], "energy_above_that_mixture_meV_per_atom": -12}, "structure": {"cell": {"a": 4.309, "b": 5.91, "c": 8.891}, "sites": [["Ca", "4i", 0, 0, 0.3003], ["Mg", "2b", 0, 0.5, 0.5], ["Pd", "4g", 0, 0.2653, 0]], "relaxed_in": "r²SCAN", "before_relaxation": {"source": "a calculated one from the Materials Project", "space_group": "Immm", "cell": {"a": 4.318, "b": 5.901, "c": 8.909}, "sites": [["Ca", "4i", 0, 0, 0.3007], ["Mg", "2b", 0, 0.5, 0.5], ["Pd", "4g", 0, 0.2648, 0]]}}, "notes_on_the_results": {"notes": ["The formation energy is relative to fcc Ca, hcp Mg and fcc Pd (ferromagnetic in r²SCAN, unlike the real metal; the moments lower it by about 10 meV per atom).", "The relaxed crystal is itself among the listed phases, one from the Materials Project, and the Materials Project or the COD lists a sample in its space group.", "No lower state came from starting with parallel spins."]}, "run_times": {"relaxation_and_ground_state": ["r²SCAN single point, 5 runs (5 atoms): from 3 s (256 k-points, light settings) to 24 s (256 k-points, spin-polarised, light settings) on 4 vCPUs, summing to 48 s.", "r²SCAN relaxation (5 atoms, 432 k-points, 4 steps): 16 s on 4 vCPUs (AMD EPYC).", "r²SCAN single point with band energies (5 atoms, 576 k-points, bands at 322 k-points): 4 s on 16 vCPUs (AMD EPYC).", "Together these used 5.3 vCPU-minutes."]}}